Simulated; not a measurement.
{"property": "energy of a planar fault", "host": "ZnS", "host_structure": "zinc-blende", "fault": "extrinsic stacking fault on (1 1 1)", "series": ["The extrinsic stacking fault on (1 1 1) in zinc-blende crystals", "Planar faults in zinc-blende ZnS"], "definition": "The energy is the excess over the perfect crystal, for each unit of the fault's area.", "method": "r²SCAN, with plane waves and PAW, in a periodic cell of 32 atoms with no vacuum, and one fault in its 50 Å. The stacking defines the structure, so none was searched for. The atoms and the cell relaxed along the normal, keeping the threefold symmetry. The plane waves faded out smoothly about a cutoff of 360 eV, with Gaussian smearing of 0.01 eV, and energies are taken to zero width. It was relaxed on 7×7×1 k-points, and its energy is on 12×12×1. The DFT code's search for lower electronic states ran on each final structure, and included magnetic ones. HSE06, PBEsol and LDA repeated it as single points on r²SCAN's structures, at 300, 300 and 300 eV. The structures were scaled by 0.994 for PBEsol and 0.983 for LDA, which brings the pure host to that functional's own volume. HSE06 took the coarser mesh, and its energies add r²SCAN's change from that to the finer one. TASK gave band edges alone. There is no spin–orbit coupling, and no vibration or temperature. Neighbours are listed out to 2.85 Å, or to 1.22 times the nearest one's distance if that is more.", "known_errors": "Against measured intrinsic, I2 and single Shockley faults in 20 semiconductors, the median error was 10% (6 mJ/m²) in r²SCAN, 11% in HSE06, 18% in PBEsol and 29% in LDA. r²SCAN missed by a factor of 1.7 to 4.6 in ZnO, where it was low, and in GaN, InN, BeO, ZnS and ZnSe, where it was high. Other stackings' energies weren't checked. Cells half as long again moved 14 faults' energies by 1.2 mJ/m² (0.5%) on average, and at most by 9 (2.5%).", "fault_energy_mJ_per_m2": {"r2SCAN": 11.8, "HSE06": 5.1, "PBEsol": 12.0, "LDA": 15.3}, "agreement": "The methods agree on the sign. They span 10.2, or 92% of their mean size.", "band_edges": {"about": "These are one-electron levels of the repeated cell, with no exciton. Each shift is from the perfect crystal's edge, aligned by the atoms' potentials midway between faults, and a narrowing over the gap means that the bands overlap. r²SCAN looked for the edges at the crystal's valleys and along lines of the plane's zone, and the other functionals took its best k-points, which are in the cell's first two reciprocal vectors. A share is a level's within 6 Å of a fault's middle, where 25% of the atoms lie. A level that the fault binds weakly or repels depends on the faults' spacing, and on the field that their steps of potential leave between them. A shift away from the gap comes from the repetition, and a lone fault has none. Against 12 measured falls of an exciton's energy at stacking faults, HSE06's narrowing had a median error of 23% (0.03 eV). It was within 15% for six of seven faults in 4H-SiC and 78% too large for the (4,1) fault, and 31 to 52% too small in GaN, ZnO and GaAs. Other boundaries' levels weren't checked. Cells half as long again moved five narrowings by 0.02 eV (14%) on average, and more than doubled 3C-SiC's, which is polar.", "HSE06": {"perfect_gap_eV": 3.376, "narrowing_eV": -0.005, "last_filled_level": {"shift_eV": 0.005, "share_near_a_fault": 0.34, "k_in_the_plane": [0.0, 0.0]}, "first_empty_level": {"shift_eV": 0.01, "share_near_a_fault": 0.21, "k_in_the_plane": [0.0, 0.0]}}, "r2SCAN": {"perfect_gap_eV": 2.709, "narrowing_eV": -0.007, "last_filled_level": {"shift_eV": 0.004, "share_near_a_fault": 0.32, "k_in_the_plane": [0.0, 0.0]}, "first_empty_level": {"shift_eV": 0.01, "share_near_a_fault": 0.21, "k_in_the_plane": [0.0, 0.0]}}, "TASK": {"perfect_gap_eV": 3.892, "narrowing_eV": -0.008, "last_filled_level": {"shift_eV": 0.004, "share_near_a_fault": 0.31, "k_in_the_plane": [0.0, 0.0]}, "first_empty_level": {"shift_eV": 0.013, "share_near_a_fault": 0.18, "k_in_the_plane": [0.0, 0.0]}}, "agreement_on_the_narrowing": "Every method is within 0.01 of zero."}, "rise_in_an_electron's_potential_energy_across_the_fault_towards_the_cation_face_eV": {"r2SCAN": 0.021, "HSE06": 0.029, "PBEsol": 0.016, "LDA": 0.006}, "at_the_fault_r2SCAN": {"energy_for_each_cell_of_the_plane_meV": 9.3, "area_of_that_cell_ang2": 12.58, "on_the_coarser_mesh_mJ_per_m2": 11.8, "expansion_along_the_normal_ang": 0.018, "before_relaxing_mJ_per_m2": 12.2, "layers_by_cubic_or_hexagonal_stacking": "ccccccchchcccccc", "nearest_inequivalent_atoms": [{"element": "S", "height_ang": -5.07, "stacking": "cubic", "neighbours_ang": "4 Zn at 2.336", "bader_charge_e": -0.97}, {"element": "Zn", "height_ang": -4.29, "stacking": "hexagonal", "neighbours_ang": "4 S at 2.337", "bader_charge_e": 0.97}, {"element": "S", "height_ang": -1.95, "stacking": "hexagonal", "neighbours_ang": "4 Zn at 2.335", "bader_charge_e": -0.97}, {"element": "Zn", "height_ang": -1.17, "stacking": "cubic", "neighbours_ang": "4 S at 2.334", "bader_charge_e": 0.97}, {"element": "S", "height_ang": 1.16, "stacking": "cubic", "neighbours_ang": "4 Zn at 2.335", "bader_charge_e": -0.97}, {"element": "Zn", "height_ang": 1.95, "stacking": "hexagonal", "neighbours_ang": "4 S at 2.337", "bader_charge_e": 0.97}, {"element": "S", "height_ang": 4.29, "stacking": "hexagonal", "neighbours_ang": "4 Zn at 2.335", "bader_charge_e": -0.97}, {"element": "Zn", "height_ang": 5.06, "stacking": "cubic", "neighbours_ang": "4 S at 2.334", "bader_charge_e": 0.97}]}, "perfect_crystal_r2SCAN": {"space_group": "F-43m (216)", "unstrained_cell_to_which_the_indices_refer": {"a_ang": 5.39, "b_ang": 5.39, "c_ang": 5.39, "alpha": 90.0, "beta": 90.0, "gamma": 90.0}, "bulk_modulus_at_fixed_shape_and_sites_GPa": 79, "unstrained_gap_eV": 2.71, "atoms": [{"element": "S", "neighbours_ang": "4 Zn at 2.334", "bader_charge_e": -0.97}, {"element": "Zn", "neighbours_ang": "4 S at 2.334", "bader_charge_e": 0.97}]}, "structure_r2SCAN": {"space_group": "P3m1 (156)", "cell_ang": [[3.812, 0.0, 0.0], [1.906, 3.301, 0.0], [0.0, 0.0, 49.812]], "atoms_ang": ["Zn 0.000 0.000 -0.009", "S 0.000 0.000 2.325", "Zn 3.812 2.201 3.103", "S 3.812 2.201 5.437", "Zn 1.906 1.100 6.215", "S 1.906 1.100 8.549", "Zn 0.000 0.000 9.327", "S 0.000 0.000 11.662", "Zn 3.812 2.201 12.440", "S 3.812 2.201 14.774", "Zn 1.906 1.100 15.552", "S 1.906 1.100 17.886", "Zn 0.000 0.000 18.664", "S 0.000 0.000 20.997", "Zn 3.812 2.201 21.780", "S 3.812 2.201 24.118", "Zn 0.000 0.000 24.897", "S 0.000 0.000 27.231", "Zn 1.906 1.100 28.013", "S 1.906 1.100 30.351", "Zn 0.000 0.000 31.131", "S 0.000 0.000 33.464", "Zn 3.812 2.201 34.242", "S 3.812 2.201 36.576", "Zn 1.906 1.100 37.354", "S 1.906 1.100 39.688", "Zn 0.000 0.000 40.466", "S 0.000 0.000 42.801", "Zn 3.812 2.201 43.579", "S 3.812 2.201 45.913", "Zn 1.906 1.100 46.691", "S 1.906 1.100 49.025"]}, "run_times": ["r²SCAN relaxation of the perfect crystal, in the DFT code (2 atoms): 7 s on 8 vCPUs (AMD EPYC).", "r²SCAN relaxation of a fault, with single points of it and of the perfect crystal, in the DFT code (32 atoms): 226 s on 16 vCPUs (Intel Xeon).", "HSE06 single points on r²SCAN's structures, in the DFT code (32 atoms): 355 s on 16 vCPUs (AMD EPYC).", "PBEsol search for the perfect crystal's volume, in the DFT code (2 atoms): 4 s on 8 vCPUs (AMD EPYC).", "PBEsol single points on r²SCAN's structures, in the DFT code (32 atoms): 81 s on 16 vCPUs (Intel Xeon 6975P-C).", "LDA search for the perfect crystal's volume, in the DFT code (2 atoms): 4 s on 8 vCPUs (AMD EPYC).", "LDA single points on r²SCAN's structures, in the DFT code (32 atoms): 37 s on 16 vCPUs (AMD EPYC).", "TASK single points on r²SCAN's structures, in the DFT code (32 atoms): 146 s on 16 vCPUs (AMD EPYC)."]}